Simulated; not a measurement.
{"formula": "MnPd12In3", "space_group": "P4/mmm", "property": "magnetic moments under pressure", "method": {"name": "r²SCAN, from cells of slightly less and more volume with the shape and atoms relaxed, at 0 K", "program": "dft", "known_error": "In our tests of r²SCAN on three strongly magnetic metals, the net moment's fall with pressure was within 12% of the measured one in two of them, but three times too small in YFe₂, and in 29 crystals whose d ln m/d ln V was 1 or more, another meta-GGA found no magnetic order in half, and typically differed by a factor of two in the rest."}, "notes": ["The remaining notes are on the crystal's structure and ground state.", "r²SCAN can give a metal moments that are too large, or that the real one lacks, and can choose the wrong order."], "caution": "The crystal's structure or ground state is in some doubt; see the notes after the results.", "values": {"log_moment_slope_with_log_volume": 0.37, "hydrostatic_bulk_modulus_GPa": 161}, "structure": {"cell": {"a": 3.989, "c": 15.773}, "sites": [["Mn", "1a", 0, 0, 0], ["Pd", "1c", 0.5, 0.5, 0], ["Pd", "1d", 0.5, 0.5, 0.5], ["Pd", "2h", 0.5, 0.5, 0.2451], ["Pd", "4i", 0, 0.5, 0.1194], ["Pd", "4i", 0, 0.5, 0.3727], ["In", "1b", 0, 0, 0.5], ["In", "2g", 0, 0, 0.2469]], "relaxed_in": "r²SCAN", "starting_structure": "a calculated one from the Alexandria database"}, "ground_state": {"method": "r²SCAN", "program": "dft", "energy_above_hull_meV_per_atom": 24, "magnetic_order": "antiferromagnetic", "kind_of_order_is_decided_in_this_method": false}, "notes_on_the_results": {"notes": ["With 2% less and more volume (steps of 0.02 in ln V), and the shape and atoms relaxed, in the same magnetic order, the pressure changes by +3.38 and −3.04 GPa, which is a bulk modulus of 161 GPa. Each 1% of volume changes a by 0.34% and c by 0.31%.", "The integral of the spin density's size, which is 0.33 μB per atom, changes by −0.75% when squeezed and by +0.73% when stretched, so d ln m/d ln V is 0.37.", "The remaining notes are on the crystal's structure and ground state.", "The magnetic order is undecided, since the lowest states are too close to rank with confidence."]}, "run_times": {"this_property": ["r²SCAN relaxation in a fixed cell, 7 runs (32 atoms, 196 k-points, spin-polarised): from 85 s (1 step) to 3.4 min (3 steps) on 16 vCPUs (Intel Xeon), summing to 16 min."]}}